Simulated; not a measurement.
{"formula": "RhGeTe4", "space_group": "C2/m", "property": "plasma frequency and Fermi velocity", "method": {"name": "r²SCAN+rVV10", "program": "The DFT code and BoltzTraP2 26.3.1", "known_error": "In our tests on 28 metals, its plasma frequencies missed the measured ones by 13% in the median and were mostly too high, most of all in the magnets Fe and FeSn, at 1.7 and 2.6 times the measured."}, "notes": ["BoltzTraP2 interpolated the bands from 1009 irreducible k-points. The sums over the Fermi surface are at 300 K, without spin–orbit coupling. The plasma frequency is Drude's, unscreened. All electrons are taken to have one mean free path λ, which isn't calculated. Correlations that make electrons heavier are left out."], "values": {"plasma_frequency_eV": 3.93, "rms_fermi_velocity_1e5_m_per_s": 5.97, "resistivity_times_mean_free_path_1e-16_ohm_m2": 20.1, "lowest_plasma_frequency_eV": 3.28, "highest_plasma_frequency_eV": 4.3, "resistivity_times_mean_free_path_along_best_axis_1e-16_ohm_m2": 17.1, "resistivity_times_mean_free_path_along_worst_axis_1e-16_ohm_m2": 27.4}, "structure": {"cell": {"a": 13.031, "b": 4.027, "c": 6.912, "beta": 122.34}, "sites": [["Rh", "2a", 0, 0, 0], ["Ge", "2d", 0, 0.5, 0.5], ["Te", "4i", 0.1373, 0, 0.4536], ["Te", "4i", 0.3734, 0, 0.0258]], "relaxed_in": "r²SCAN+rVV10", "starting_structure": "a calculated one from the Alexandria database"}, "ground_state": {"method": "r²SCAN+rVV10", "program": "dft", "energy_above_hull_meV_per_atom": 32, "magnetic_order": "none"}, "notes_on_the_results": {"notes": ["The plasma frequency is 4.30 eV at 9° from a, 4.14 along b and 3.28 at 9° from the normal to the ab plane, with a root mean square of 3.93. On their own k-mesh, these sums have 0.42 states per eV and atom at the Fermi level.", "The resistivity times λ is 17.1 × 10⁻¹⁶ Ω m² at 9° from a, 18.5 along b and 27.4 at 9° from the normal to the ab plane, with a harmonic mean of 20.1."]}, "run_times": {"this_property": ["r²SCAN+rVV10 single point with band energies, 5 runs (6 atoms, 288 k-points): from 9 s (bands at 152 k-points) to 20 s (bands at 1,009 k-points) on 16 vCPUs (AMD EPYC), summing to 66 s.", "BoltzTraP2, band interpolation and Boltzmann transport, 3 runs (6 atoms, 4 bands): from 7 s (152 irreducible k-points) to 9 s (1,009 irreducible k-points) on 4 vCPUs (AMD EPYC), summing to 24 s.", "Together these used 19 vCPU-minutes."]}}